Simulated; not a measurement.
{"formula": "Nd3UO6Cl3", "space_group": "P6_3/m", "property": "dielectric response", "method": {"name": "r²SCAN perturbation theory, at 0 K", "program": "our DFT code", "known_error": "In our tests against measurements, in r²SCAN, electronic permittivities under 5, in transition metals' compounds, were typically 10% off (4 crystals), and static ones from 20 to 40 were 16% off (20, mostly measured at room temperature); in oxides with 4f in the core, three electronic ones were within 7% and four static ones under 30 were 1 to 22% off, but no tested crystal had Pa or a heavier actinide."}, "notes": ["The indices and the reflectance, at normal incidence, hold well below the gap and above the vibrations, and the polarisability is by Clausius and Mossotti's relation. A single permittivity is a mean over directions, and the single index and the reflectance follow from the mean electronic permittivity. The principal indices are listed lowest first, and the birefringence is their spread.", "Tensors have x along a and y in the plane of a and b, and a Born tensor is that of the atom at its site's listed position, with a row for each direction of the field.", "The listed frequencies are harmonic, at Γ and transverse, with each degenerate set given once. Stability away from Γ wasn't calculated.", "The values leave out spin–orbit coupling.", "The remaining notes are on the crystal's structure and ground state.", "Nd is calculated as trivalent, with its 4f electrons held in the core, so their moment and levels are left out. Its PAW file is pslibrary's, regenerated with an added f projector that was set by agreement with VASP.", "Where empty 5f levels set the gap, that in r²SCAN can be far narrower than a hybrid functional's, and we haven't tested it against measurement.", "With spin–orbit coupling a gap in r²SCAN is usually too narrow, so it needn't be nearer the real one than the gap without.", "The ground state's values with spin–orbit coupling are our DFT code's without it, plus the changes that VASP finds in r²SCAN, since our DFT code can't add it with our PAW files that hold 4f electrons in the core."], "caution": "The crystal's structure or ground state is in some doubt; see the notes after the results.", "values": {"static_permittivity": 20.5, "electronic_permittivity": 4.68, "ionic_permittivity": 15.8, "refractive_index": 2.16, "principal_refractive_indices": [2.147, 2.147, 2.198], "birefringence": 0.051, "reflectance_below_the_gap": 0.135, "electronic_polarisability_Å3_per_formula_unit": 28.0, "static_permittivity_tensor": [[21.5, 0, 0], [0, 21.5, 0], [0, 0, 18.5]], "electronic_permittivity_tensor": [[4.61, 0, 0], [0, 4.61, 0], [0, 0, 4.83]], "born_charges_e": [{"site": "Nd", "mean": 4.26, "tensor": [[3.52, 0.05, 0], [0.28, 4.8, 0], [0, 0, 4.46]]}, {"site": "U", "mean": 6.33, "tensor": [[6.04, 0.26, 0], [-0.26, 6.04, 0], [0, 0, 6.91]]}, {"site": "O", "mean": -2.47, "tensor": [[-2.48, -0.42, -0.7], [-0.47, -2.26, -0.5], [-0.84, -0.43, -2.67]]}, {"site": "Cl", "mean": -1.43, "tensor": [[-1.6, -0.44, 0], [-0.4, -1.27, 0], [0, 0, -1.42]]}], "infrared_active_frequencies_cm-1": [84, 113, 134, 135, 154, 197, 232, 309, 343, 471, 499, 521], "permittivity_that_each_adds": [4.81, 0.18, 1.27, 2.78, 1.86, 1.09, 0.04, 1.56, 1.17, 0.03, 0.4, 0.63], "other_optical_frequencies_cm-1": [72, 74, 84, 87, 93, 102, 108, 121, 140, 145, 145, 149, 150, 159, 177, 187, 188, 189, 191, 199, 200, 206, 296, 304, 329, 330, 351, 364, 399, 406, 415, 469, 483, 513, 546, 588, 707, 713], "highest_polar_longitudinal_frequency_cm-1": 601}, "structure": {"cell": {"a": 9.412, "c": 5.552}, "sites": [["Nd", "6h", 0.4047, 0.0905, 0.25], ["U", "2c", "1/3", "2/3", 0.25], ["O", "12i", 0.151, 0.5164, 0.006], ["Cl", "6h", 0.0587, 0.8104, 0.25]], "relaxed_in": "r²SCAN", "starting_structure": "a calculated one from the Materials Project"}, "ground_state": {"method": "r²SCAN", "program": "our DFT code", "energy_above_hull_meV_per_atom": 0, "magnetic_order_without_4f_moments": "none"}, "notes_on_the_results": {"notes": ["Of the 15.8 that the ions add to the mean permittivity, 4.81 comes from the vibration at 84 cm⁻¹ (kinetic energy 58% Nd, 25% Cl and 12% U), 2.78 from that at 135 cm⁻¹ (41% Nd, 28% Cl, 20% O and 12% U) and 1.86 from that at 154 cm⁻¹ (53% Nd, 22% U and 19% Cl). The polar vibrations' mean frequency, weighted by what each adds and taken over inverse squares, is 122 cm⁻¹.", "The lowest optical vibration's kinetic energy is 49% Nd and 45% U, and the highest one's 100% O.", "The structure's symmetry forbids piezoelectricity.", "The remaining notes are on the crystal's structure and ground state.", "The ground state's band edges weren't searched for again with spin–orbit coupling, so its gap with that may be too wide."]}, "run_times": {"this_property": ["Our DFT code, r²SCAN DFPT Γ-point phonons, permittivity and Born charges with their ground state (26 atoms, 45 k-points, 96-point k-mesh for the field's response in a reduced basis): 18 min on 16 vCPUs (Intel Xeon)."]}}